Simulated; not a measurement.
{"formula": "CdSe", "space_group": "F-43m", "property": "point defect", "of": {"defect": "Br on Se's site"}, "method": {"name": "r²SCAN+rVV10 supercell at one k-point, searched from several starting structures in PBEsol, corrected for its size, and set against HSE06's band edges", "program": "VASP 6.6.1, with our DFT code for the band edges and the permittivity, and pydefect 0.10.1 for the correction", "known_error": "Twenty donors' levels were 0.15 eV from measured ones on average, but the seven deeper than 0.1 eV were 0.4 off and the worst 1.4; formation energies were 0.5 eV off for Schottky and Frenkel pairs, nearly all in halides, and a like calculation of neutral oxygen vacancies was 0.8 eV off."}, "notes": ["Charges from +1 to −1 were calculated, in a supercell of 54 atoms whose images lie 12.9 Å apart. There, at one mean-value k-point, away from Γ, VASP relaxed eight defect structures with PBEsol, and then, with r²SCAN+rVV10, the best at each charge that the defect held. A relaxation stops, often at its first step in the second functional, once it is predicted to gain under 4 meV more in the first or 8 meV in the second, and that gain is counted. One that runs out of steps may have up to 50 meV left. The size correction (after Kumagai and Oba) uses a static permittivity of 9.9.", "A DX centre isn't ruled out, since the search has missed that deep state of charge −1 in other such donors. Only the nearest neighbours are listed, so longer bonds may be left out."], "caution": "The crystal's structure or ground state is in some doubt; see the notes after the results.", "structure": {"cell": {"a": 6.101}, "sites": [["Cd", "4a", 0, 0, 0], ["Se", "4c", 0.25, 0.25, 0.25]], "relaxed_in": "r²SCAN+rVV10", "starting_structure": "a calculated one from the Materials Project"}, "values": {"host_band_gap_eV": 1.52, "stable_charges": [1, 0], "transition_levels": [{"charges": "+1/0", "above_valence_band_eV": 1.51, "below_conduction_band_eV": 0.01, "kind": "shallow donor"}], "formation_energy_with_fermi_level_at_valence_band_top_eV": {"+1": -1.01, "0": 0.5}, "formation_energy_with_fermi_level_in_mid_gap_eV": -0.25, "growth_for_these_energies": {"favours_the_defect": "most", "chemical_potentials_from_elements_at_0_K_eV": {"Br": -1.57, "Se": -1.45}, "in_equilibrium_with": ["elemental Cd", "solid CdBr₂ from the Materials Project"]}}, "ground_state": {"method": "r²SCAN+rVV10", "program": "our DFT code", "energy_above_hull_meV_per_atom": 0, "magnetic_order": "none"}, "notes_on_the_results": {"notes": ["Aligned by the mean electrostatic potential, HSE06's valence-band top lies 0.27 eV below r²SCAN+rVV10's, and its conduction-band bottom 0.25 eV above r²SCAN+rVV10's, whose gap is 1.01 eV with the supercell's settings. Unless it is said below, a deep level stays put while those edges move, so its depth changes by that edge's shift.", "The level (+1/0) is shallow: no deeper state of its electron was found by a search that began in PBEsol, and a hydrogen-like model with a calculated band mass of 0.11 free-electron masses binds it by roughly 0.015 eV.", "At a charge of +1, it has 4 Cd at 2.84 to 2.91 Å, where Se had 4 Cd at 2.64 Å.", "Br₂ is taken as no richer than at 1000 K and 1 bar, and all else is at 0 K. With the Fermi level less than 1.01 eV above the valence-band top its energy is below zero, so it would form until it had pushed the Fermi level back.", "The remaining notes are on the crystal's structure and ground state.", "At its size, the gap in r²SCAN+rVV10 is typically 20 to 40% too narrow, by our tests, and can be under half the real one."]}, "run_times": {"this_property": ["Our DFT code, r²SCAN single point, 2 runs (2 atoms): 3 s (6×6×6 k-mesh) and 4 s (9×9×9 k-mesh) on 4 vCPUs (Intel Xeon).", "Our DFT code, r²SCAN single point with band energies, 3 runs (2 atoms): from 3 s (6×6×6 k-mesh, bands at 2 k-points) to 4 s (7×7×7 k-mesh, bands at 4 k-points) on 4 vCPUs, summing to 11 s.", "Our DFT code, HSE06 single point with band energies (2 atoms, 7×7×7 k-mesh, bands at 1 k-point): 12 s on 16 vCPUs (AMD EPYC).", "Our DFT code, r²SCAN DFPT Γ-point phonons, permittivity and Born charges with their ground state (2 atoms, 7×7×7 k-mesh, 10×10×10 k-mesh for the density and further k-points of its own for the field's response): 19 s on 4 vCPUs (AMD EPYC).", "pydefect, finite-size charge corrections, 7 runs: 3 s each on 4 vCPUs (AMD EPYC), summing to 21 s.", "Its runs, timed or not, include those on the perfect crystal, and any on an element, but not those behind its hull of competing phases."]}}